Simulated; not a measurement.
{"material": "amorphous C₆₅B₂₆N₉ at 2.382 g/cm³", "nominal_atomic_percent": {"B": 26.0, "C": 65.0, "N": 9.0}, "how_its_cells_were_made": "Learned potentials (NEPs) cooled 6 melts of about 100 atoms (starting temperature 4100 to 4400 K) at 9.5 to 36 K/ps, at the stated density. Of several coolings of each, the amorphous one of lowest energy was annealed by the learned potential PET-MAD. The amorphous ones were 4 from NEP89. VASP, in r²SCAN+rVV10 without spin, then relaxed each glass's atoms at 0 K. Springs hindered gas molecules from forming while it was hot. The density is an input. So fast a quench leaves far more dangling bonds than a real film has, and the composition may really crystallise or unmix.", "cell": "Number 3 of 4. One cell's values scatter about the glass's.", "atoms_in_the_cell": {"B": 27, "C": 67, "N": 9}, "structure": {"method": "A learned potential's quench, last relaxed in r²SCAN+rVV10 by our DFT code.", "cubic_cell_side_angstrom": 9.481, "positions_angstrom": {"B": [[7.02, 6.12, 5.5], [2.17, 0.66, 6.63], [2.61, 2.96, 0.61], [2.08, 7.54, 9.35], [6.5, 6.77, 7.32], [8.0, 4.97, 4.09], [4.51, 2.12, 1.98], [8.26, 8.73, 3.14], [2.38, 8.7, 4.47], [1.44, 6.96, 4.74], [8.89, 1.36, 3.41], [4.43, 7.4, 7.6], [1.26, 4.8, 1.07], [0.07, 8.43, 8.3], [3.5, 5.16, 1.9], [2.05, 2.05, 4.72], [4.32, 7.33, 1.62], [1.51, 4.04, 7.13], [7.71, 7.9, 7.7], [5.07, 3.46, 2.99], [5.63, 7.42, 6.1], [3.75, 2.24, 4.55], [9.27, 4.97, 6.56], [5.57, 5.85, 3.26], [4.8, 0.53, 8.25], [0.05, 2.44, 5.71], [2.65, 0.54, 0.94]], "C": [[7.24, 1.34, 5.2], [8.35, 2.23, 4.7], [7.24, 0.52, 8.88], [1.46, 2.51, 3.33], [5.09, 3.28, 7.77], [2.96, 3.37, 5.19], [8.46, 7.82, 9.2], [0.13, 0.49, 8.61], [6.65, 0.94, 2.33], [5.95, 8.85, 5.62], [0.32, 4.68, 9.28], [9.27, 8.49, 5.61], [6.27, 3.06, 3.95], [6.23, 8.09, 0.57], [8.51, 6.56, 0.46], [6.09, 1.21, 8.52], [6.54, 7.58, 1.85], [1.03, 7.56, 7.38], [0.8, 1.36, 2.71], [3.27, 6.34, 7.39], [1.42, 0.32, 1.94], [3.05, 6.65, 1.88], [8.48, 2.59, 9.0], [5.17, 4.64, 7.5], [9.38, 8.7, 4.19], [4.82, 1.22, 4.66], [8.92, 5.36, 2.79], [2.18, 0.56, 5.14], [2.84, 8.96, 9.12], [3.02, 3.73, 6.72], [1.9, 6.56, 8.07], [4.26, 7.14, 5.41], [1.38, 8.38, 2.25], [3.84, 2.71, 7.46], [7.32, 3.32, 8.7], [1.93, 7.39, 1.39], [2.22, 4.42, 4.44], [0.22, 3.21, 9.22], [1.29, 1.22, 8.7], [6.07, 1.85, 4.66], [4.89, 8.07, 0.39], [0.61, 4.75, 2.47], [1.39, 2.5, 9.23], [7.83, 7.56, 2.43], [2.33, 5.71, 4.88], [3.64, 1.4, 7.85], [3.43, 6.03, 5.83], [7.34, 4.74, 8.63], [8.5, 5.33, 9.22], [0.86, 7.64, 6.03], [4.83, 9.33, 4.94], [7.27, 8.64, 9.25], [8.5, 6.43, 1.86], [8.46, 1.19, 8.88], [3.82, 8.28, 4.76], [8.19, 8.77, 6.41], [4.27, 8.58, 8.66], [1.08, 8.04, 3.66], [6.17, 2.59, 8.34], [0.95, 5.29, 7.92], [6.26, 5.4, 7.96], [7.61, 3.42, 4.13], [7.14, 0.07, 5.79], [1.14, 1.41, 5.88], [2.44, 0.56, 8.12], [3.86, 5.04, 6.88], [1.35, 3.87, 3.4]], "N": [[2.67, 4.34, 1.04], [5.48, 7.04, 2.44], [0.3, 3.63, 6.47], [8.34, 5.52, 5.62], [4.68, 4.81, 2.71], [6.61, 5.72, 4.21], [7.78, 0.59, 2.73], [5.59, 1.15, 1.85], [3.36, 1.85, 1.17]]}}, "density": {"method": "It's an input.", "g_per_cm3": 2.38}, "pressure": {"method": "The static pressure at that density, in r²SCAN+rVV10 by our DFT code.", "known_error": "It was within 1.5 GPa of VASP's in 19 films. It depends on the quench, and isn't a prediction of a deposited film's stress.", "gpa": 6.4}, "thermal_conductivity": {"method": "Calculated by the harmonic theory of Allen and Feldman, in r²SCAN+rVV10 without spin, by our plane-wave PAW DFT code. That relaxed the cell's atoms again at its volume, to 0.003 eV/Å, and found its force constants by perturbation theory, at 500 eV and the k-point (¼, ¼, ¼). They were interpolated to 4×4×4 wavevectors. The long-ranged forces of the Born charges are left out in this cell, and the levels there are smeared by 0.05 eV. A mode's diffusivity sums its couplings to the others by the heat flux, and we gave that sum's delta function a Gaussian's standard deviation of 2.4 meV, which is four spacings of the lower half of the modes. The modes have Bose–Einstein statistics, and the structure is frozen at every temperature. Anharmonicity, the long free paths of sound waves, any electrons' heat and a film's interfaces are left out.", "known_error": "It failed its check, and can read far too low. For 17 films of silicon nitride, silicon and carbon at room temperature, it gave a median 0.7 of the measured value, and 0.4 to 1.0 for eight in ten. It told them apart no better than one constant does. Hydrogenated silicon came out at a third of the measured value, and a bulk diamond-like carbon at under a tenth. Three carbon films read 0.8 to 1.5 at room temperature, and 0.4 to 0.9 at 100 K.", "cautions": ["Some of these results are doubtful; see the notes after them."], "at_300_k_w_per_m_k": 1.77, "along_x_y_and_z_at_300_k_w_per_m_k": [2.02, 2.07, 1.22], "by_temperature_w_per_m_k": {"100 K": 0.438, "150 K": 0.804, "200 K": 1.17, "250 K": 1.5, "300 K": 1.77, "400 K": 2.19, "500 K": 2.46, "600 K": 2.64}, "notes_on_the_results": {"cautions": ["In this cell, halving or doubling the Gaussian changes the value at 100 K by 13%.", "Its response to a field was very uneven, or off by over 10% by the program's estimate, so it was run again without the field."]}}, "notes_on_the_results": {"remarks": ["2 of the 6 melts ended with crystallites or stacked layers, and are left out."]}, "run_times": ["r²SCAN+rVV10 relaxation, perturbation theory with a field and Allen–Feldman sums in our DFT code (103 atoms): 465 s on 16 vCPUs (AMD EPYC).", "r²SCAN+rVV10 relaxation, perturbation theory and Allen–Feldman sums in our DFT code (103 atoms): 331 s on 16 vCPUs (Intel Xeon)."]}